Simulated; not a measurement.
{"formula": "Zr8C5", "space_group": "R-3m", "property": "relaxed structure and formation energy", "method": {"name": "r²SCAN", "program": "dft", "known_error": "On alloys and other crystals with few anions or none in our tests, it missed measured formation enthalpies by 0.05 eV per atom and volumes by 1.5% on average."}, "notes": ["A learned potential took the relaxation's first steps, and DFT finished it. No distortion of lower symmetry was looked for, except any that an order of spins or orbitals brings, so the crystal may be unstable against one.", "The hull is built from a list of measured and predicted phases of these elements, in the same method. Most of those were relaxed by a learned potential and then loosely by DFT, which in a few left the potential's cell as it was.", "In our tests the cohesive energies of 22 transition metals missed by 0.4 eV per atom on average, and a compound carries its elements' errors in proportion.", "The states at the Fermi level are averaged over about 0.1 eV.", "A label such as Zr1 counts that element's sites, in the structure's order.", "The formation energy is relative to ω-Zr (lower in r²SCAN than its usual form) and graphite.", "Our list of phases has no other structure of this formula, so none was compared."], "values": {"formation_energy_eV_per_atom": -0.826, "energy_above_hull_meV_per_atom": 26, "cohesive_energy_eV_per_atom": 7.26, "band_gap_eV": 0.0, "states_at_fermi_level_per_eV_per_atom": 0.3, "unenhanced_sommerfeld_coefficient_mJ_per_K2_per_mol_of_atoms": 0.71, "density_g_per_cm3": 6.27, "volume_Å3_per_atom": 16.09, "magnetic_order": "none", "dimensions_of_bonding": 3, "is_polar": false, "nearest_neighbours_Å": {"Zr–C": 2.29}, "neighbours": {"Zr1": "3 C at 2.29 Å and 12 Zr (3 at 3.16, 6 at 3.33 and 3 at 3.50 Å)", "Zr2": "4 C (2 at 2.30 and 2 at 2.36 Å) and 12 Zr at 3.16 to 3.50 Å", "C1": "6 Zr at 2.36 Å", "C2": "6 Zr at 2.36 Å", "C3": "6 Zr (2 at 2.29 and 4 at 2.30 Å)"}, "lowest_mixture_of_other_formulas": [{"formula": "Zr3C2", "space_group": "Fddd", "share_of_atoms": 0.769, "formation_energy_eV_per_atom": -0.885, "structure_is_from": "OQMD"}, {"formula": "Zr2C", "space_group": "Fd-3m", "share_of_atoms": 0.231, "formation_energy_eV_per_atom": -0.741, "structure_is_by_analogy": true}], "energy_above_that_mixture_meV_per_atom": 26}, "structure": {"cell": {"a": 6.665, "c": 16.312}, "sites": [["Zr", "6c", 0, 0, 0.2433], ["Zr", "18h", 0.1624, 0.8376, 0.0874], ["C", "3a", 0, 0, 0], ["C", "3b", 0, 0, 0.5], ["C", "9d", 0.5, 0, 0.5]], "relaxed_in": "r²SCAN", "before_relaxation": {"source": "a calculated one, made by putting other elements into a structure from the Materials Project or the Crystallography Open Database and relaxing it with the learned potential PET-OMat", "space_group": "R-3m", "cell": {"a": 6.655, "c": 16.292}, "sites": [["Zr", "6c", 0, 0, 0.2444], ["Zr", "18h", 0.1628, 0.8372, 0.0872], ["C", "3a", 0, 0, 0], ["C", "3b", 0, 0, 0.5], ["C", "9d", 0.5, 0, 0.5]]}}, "notes_on_the_results": {"notes": ["The relaxed crystal is itself among the listed phases, one built by analogy with a form of Ti₈C₅.", "No lower state came from starting with parallel spins.", "It has no gap, as the valence and conduction bands overlap, by at least 0.22 eV."]}, "run_times": {"relaxation_and_ground_state": ["The learned potential PET-MAD, first guess at the structure, which DFT may not use (13 atoms): 12 s on 4 vCPUs (AMD EPYC).", "r²SCAN single point, 5 runs (13 atoms): from 10 s (196 k-points, light settings) to 44 s (196 k-points, spin-polarised, light settings) on 4 vCPUs (Intel Xeon), summing to 1.9 min.", "r²SCAN relaxation (13 atoms, 6×6×6 k-mesh, 6 steps): 23 s on 16 vCPUs (AMD EPYC).", "r²SCAN single point with band energies, 2 runs (13 atoms, 6×6×6 k-mesh): 6 s (bands at 111 k-points) and 23 s (bands at 417 k-points) on 16 vCPUs (AMD EPYC).", "r²SCAN single point with band energies, 2 runs (13 atoms, 6×6×6 k-mesh): 8 s (bands at 15 k-points) and 20 s (bands at 38 k-points) on 4 vCPUs.", "Together these used 24 vCPU-minutes."]}}